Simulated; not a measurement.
{"material": "amorphous Ti₀.₆Si₀.₄O₂ on Si", "family": "amorphous insulators on silicon, germanium and other cubic channels", "design": {"channel": "Si", "host": "Ti", "guest": "Si", "share": 0.4, "nitrogen": 0}, "what": "one periodic stack of amorphous Ti₀.₆Si₀.₄O₂ and Si(001), with two interfaces", "formula": "Ti24O96Si104", "method": "A stack is periodic, with two abrupt interfaces on Si(001), and has no native oxide, interlayer, hydrogen or fixed charge. The insulator has just enough extra anions to take the electrons of the faces' cut bonds. The insulator was melted and quenched between the faces by the learned potential PET-MAD, with every mass set to 25 u, under restraints that keep the channel whole, its back bonds free of anions, the anions apart and the film unpolarised. Then r²SCAN relaxed it for up to about eight steps at one k-point, with the channel's inner planes held, and lined up the two sides by the potentials at their atoms. The insulator's edges are medians over 6 cells of the glass alone, which PET-MAD quenched and r²SCAN relaxed. They are from PBE0 with 1/ε∞ of exact exchange, in one snapshot of PET-MAD's zero-point and 300 K vibrations. The channel's edges are HSE06's at r²SCAN's lattice, with the valence edge raised as spin–orbit coupling raises r²SCAN's. The code is our DFT code, but for the channel's lattice and spin–orbit shift and the glass's ε∞, which are VASP's.", "check_against_measurements": {"summary": "This method failed its check, against internal photoemission from one group on 12 channels and photoemission from seven groups on silicon. Between channels, a change in the insulator's conduction edge over the channel's valence edge was 0.68 eV off (root mean square), where 0.5 was allowed and predicting no change gives 0.70. A change of insulator was 0.69 eV off for electrons, against 0.64, and 0.87 for holes, against 0.92. Without silica, both were about twice as far off as predicting no change. Against internal photoemission, the conduction edges of insulators other than silica lay 0.5 eV too low on silicon, on average, and 0.5 eV too high on germanium. Barriers for holes were 0.7 eV too high on average, and Al₂O₃'s and HfO₂'s on silicon 0.9 to 2.3 eV too high. Nine of the alloy channels weren't compared, SiGe among them. The channel's gap, which the barrier for electrons subtracts, is unchecked, as are the density, the permittivity and the bonds.", "properties": {}}, "caveats": ["The potential feels no long-range field, and it sets where the ions near the interface end up, and so the interface's dipole. Melting eight pairs again in r²SCAN moved their mean barriers by up to 0.7 eV, and the standard errors leave that out.", "A stack has a gap if r²SCAN gives it over 0.3 eV at its one k-point. The others are averaged in, and the mean is unsound if they are the majority.", "By our own rule, a cell is partly crystallised if its cations' strongest Bragg peak is over half a perfect crystal's. Glassy ones have 0.15 to 0.4 of it, and some lie between.", "The hybrid's gaps of these glasses can miss those of real films by about 2 eV either way. Silica's is 9.9 eV against a measured 8.9 (Afanas'ev and Stesmans, 2000)."], "against_photoemission": "This very pair wasn't compared. In the check's TiO₂ on Si, the barrier for holes is 1.13 eV above one group's measured value. This design may miss by another amount.", "this_stack": {"electron_barrier_ev": 0.933, "hole_barrier_ev": 4.068, "r2scan_gap_at_one_k_point_ev": 0.573}, "mean_of_all_stacks": {"electron_barrier_ev": 0.97, "hole_barrier_ev": 4.032, "percent_with_a_gap": 70.0}, "partly_crystallised": false, "strongest_bragg_peak_of_the_cations": 0.275, "mean_atom_of_the_channel_faces": {"bonds_to_insulator_anions": 2.0, "bonds_to_insulator_cations": 0.0, "bonds_along_the_face": 0.0, "share_with_under_four_bonds": 0.0}, "largest_force_left_ev_angstrom": 0.027, "quench_ps": 14.1, "structure_from_learned_potential": {"lattice_angstrom": [[10.88, 0.0, 0.0], [0.0, 10.88, 0.0], [0.0, 0.0, 31.869]], "sites_fractional": [["Si", 0.0051, 0.0024, 0.4328], ["Si", 0.2932, 0.2942, 0.4309], ["Si", 0.9639, 0.4753, 0.423], ["Si", 0.2704, 0.7701, 0.4296], ["Si", 0.4748, 0.9783, 0.4258], ["Si", 0.7608, 0.264, 0.424], ["Si", 0.4948, 0.4963, 0.4156], ["Si", 0.6938, 0.7006, 0.4269], ["Si", 0.1272, 0.3745, 0.3874], ["Si", 0.3726, 0.131, 0.3867], ["Si", 0.1261, 0.8784, 0.3875], ["Si", 0.3647, 0.63, 0.3814], ["Si", 0.6247, 0.3675, 0.379], ["Si", 0.8738, 0.1159, 0.3865], ["Si", 0.6159, 0.8655, 0.3849], ["Si", 0.861, 0.6246, 0.3846], ["Si", 0.0013, 0.2455, 0.3437], ["Si", 0.2482, 0.0028, 0.343], ["Si", 0.9977, 0.7513, 0.3442], ["Si", 0.2432, 0.4984, 0.3413], ["Si", 0.4961, 0.2435, 0.3401], ["Si", 0.7469, 0.9941, 0.3432], ["Si", 0.4956, 0.7482, 0.3397], ["Si", 0.7487, 0.4987, 0.3394], ["Si", 0.125, 0.125, 0.2987], ["Si", 0.375, 0.375, 0.2987], ["Si", 0.125, 0.625, 0.2987], ["Si", 0.375, 0.875, 0.2987], ["Si", 0.625, 0.125, 0.2987], ["Si", 0.875, 0.375, 0.2987], ["Si", 0.625, 0.625, 0.2987], ["Si", 0.875, 0.875, 0.2987], ["Si", 0.0, 0.0, 0.256], ["Si", 0.25, 0.25, 0.256], ["Si", 0.0, 0.5, 0.256], ["Si", 0.25, 0.75, 0.256], ["Si", 0.5, 0.0, 0.256], ["Si", 0.75, 0.25, 0.256], ["Si", 0.5, 0.5, 0.256], ["Si", 0.75, 0.75, 0.256], ["Si", 0.125, 0.375, 0.2134], ["Si", 0.375, 0.125, 0.2134], ["Si", 0.125, 0.875, 0.2134], ["Si", 0.375, 0.625, 0.2134], ["Si", 0.625, 0.375, 0.2134], ["Si", 0.875, 0.125, 0.2134], ["Si", 0.625, 0.875, 0.2134], ["Si", 0.875, 0.625, 0.2134], ["Si", 0.0, 0.25, 0.1707], ["Si", 0.25, 0.0, 0.1707], ["Si", 0.0, 0.75, 0.1707], ["Si", 0.25, 0.5, 0.1707], ["Si", 0.5, 0.25, 0.1707], ["Si", 0.75, 0.0, 0.1707], ["Si", 0.5, 0.75, 0.1707], ["Si", 0.75, 0.5, 0.1707], ["Si", 0.125, 0.125, 0.128], ["Si", 0.375, 0.375, 0.128], ["Si", 0.125, 0.625, 0.128], ["Si", 0.375, 0.875, 0.128], ["Si", 0.625, 0.125, 0.128], ["Si", 0.875, 0.375, 0.128], ["Si", 0.625, 0.625, 0.128], ["Si", 0.875, 0.875, 0.128], ["Si", 0.0037, 0.9947, 0.0835], ["Si", 0.2492, 0.2485, 0.0869], ["Si", 0.0018, 0.502, 0.0872], ["Si", 0.2501, 0.7469, 0.0843], ["Si", 0.5057, 0.9997, 0.085], ["Si", 0.7494, 0.2448, 0.0851], ["Si", 0.5008, 0.502, 0.0846], ["Si", 0.7447, 0.7549, 0.085], ["Si", 0.1268, 0.3771, 0.0458], ["Si", 0.3747, 0.1232, 0.0456], ["Si", 0.1218, 0.8602, 0.0389], ["Si", 0.3809, 0.6306, 0.0404], ["Si", 0.6213, 0.3684, 0.0433], ["Si", 0.875, 0.1198, 0.042], ["Si", 0.6293, 0.8822, 0.0383], ["Si", 0.8732, 0.6256, 0.0469], ["Si", 0.9797, 0.2731, 0.0059], ["Si", 0.2728, 0.9759, 0.0048], ["Si", 0.9672, 0.7526, 0.9963], ["Si", 0.2671, 0.4837, 0.0033], ["Si", 0.4696, 0.271, 0.0023], ["Si", 0.7802, 0.9814, 0.9936], ["Si", 0.4839, 0.7787, 0.9964], ["Si", 0.7728, 0.476, 0.008], ["O", 0.3734, 0.876, 0.4409], ["O", 0.2734, 0.2582, 0.9232], ["Ti", 0.4509, 0.1356, 0.7611], ["Ti", 0.1545, 0.3205, 0.6743], ["O", 0.755, 0.2058, 0.6781], ["O", 0.1325, 0.9534, 0.618], ["O", 0.7426, 0.0045, 0.5071], ["O", 0.6276, 0.4563, 0.5545], ["Ti", 0.227, 0.6465, 0.5272], ["O", 0.0317, 0.2208, 0.9623], ["O", 0.6792, 0.3039, 0.7647], ["O", 0.8803, 0.0324, 0.8716], ["O", 0.1997, 0.533, 0.9613], ["O", 0.0845, 0.056, 0.7093], ["O", 0.7797, 0.5868, 0.5965], ["O", 0.4373, 0.5484, 0.6197], ["O", 0.7433, 0.7192, 0.9029], ["O", 0.9449, 0.9018, 0.4646], ["O", 0.0682, 0.3966, 0.8083], ["O", 0.4059, 0.3255, 0.573], ["Si", 0.4377, 0.3305, 0.8328], ["O", 0.3771, 0.8808, 0.9871], ["Ti", 0.8711, 0.2479, 0.6398], ["O", 0.9395, 0.1013, 0.629], ["Si", 0.7757, 0.0962, 0.9011], ["O", 0.7498, 0.8406, 0.7617], ["O", 0.5479, 0.1189, 0.714], ["O", 0.2234, 0.7088, 0.4727], ["O", 0.3346, 0.849, 0.8407], ["O", 0.5551, 0.1772, 0.6326], ["O", 0.2496, 0.4495, 0.6617], ["O", 0.8762, 0.8681, 0.9861], ["Ti", 0.3666, 0.8778, 0.7851], ["Ti", 0.0264, 0.0873, 0.8486], ["O", 0.8177, 0.2378, 0.9119], ["O", 0.3008, 0.3756, 0.8218], ["O", 0.5656, 0.8767, 0.8813], ["O", 0.1396, 0.1336, 0.5425], ["O", 0.3599, 0.0652, 0.5834], ["O", 0.9687, 0.4887, 0.9028], ["O", 0.5327, 0.4331, 0.8134], ["O", 0.2523, 0.2494, 0.4776], ["O", 0.1481, 0.9873, 0.8236], ["O", 0.5824, 0.1573, 0.538], ["Ti", 0.4801, 0.1799, 0.5822], ["Si", 0.511, 0.6789, 0.7219], ["O", 0.0316, 0.314, 0.5035], ["O", 0.1989, 0.8384, 0.7624], ["Si", 0.8418, 0.9578, 0.7525], ["O", 0.7543, 0.465, 0.8822], ["O", 0.1949, 0.5914, 0.792], ["Si", 0.7692, 0.4593, 0.5704], ["O", 0.8391, 0.2721, 0.8274], ["O", 0.1508, 0.3125, 0.7325], ["Ti", 0.895, 0.3403, 0.8771], ["Ti", 0.7456, 0.807, 0.6821], ["O", 0.8774, 0.377, 0.9937], ["Si", 0.5941, 0.7477, 0.9037], ["O", 0.3102, 0.04, 0.757], ["O", 0.5805, 0.7742, 0.6906], ["Ti", 0.007, 0.981, 0.6661], ["O", 0.2508, 0.6868, 0.6473], ["Si", 0.4153, 0.2224, 0.9141], ["O", 0.5354, 0.6335, 0.8772], ["O", 0.9429, 0.6542, 0.7718], ["O", 0.4006, 0.3991, 0.4402], ["O", 0.3735, 0.3829, 0.9926], ["Ti", 0.6328, 0.5302, 0.8478], ["Ti", 0.8232, 0.8617, 0.5013], ["O", 0.8419, 0.9545, 0.7004], ["Ti", 0.1301, 0.0056, 0.7626], ["O", 0.1148, 0.0105, 0.8956], ["O", 0.8535, 0.7843, 0.5498], ["Si", 0.1235, 0.1991, 0.4979], ["O", 0.0727, 0.106, 0.4617], ["O", 0.2044, 0.7599, 0.5656], ["Ti", 0.0897, 0.7219, 0.7871], ["Si", 0.6393, 0.1056, 0.4954], ["O", 0.2031, 0.2005, 0.6374], ["Si", 0.8054, 0.239, 0.7783], ["O", 0.2154, 0.0531, 0.967], ["O", 0.1853, 0.524, 0.8712], ["O", 0.0452, 0.2316, 0.8776], ["O", 0.0354, 0.8216, 0.6696], ["O", 0.4257, 0.3015, 0.7512], ["O", 0.4095, 0.5903, 0.7005], ["Ti", 0.7823, 0.6727, 0.7619], ["O", 0.4668, 0.3299, 0.883], ["O", 0.5935, 0.5915, 0.4388], ["Ti", 0.1852, 0.8637, 0.8687], ["O", 0.004, 0.5319, 0.4679], ["O", 0.9975, 0.6837, 0.6047], ["Si", 0.1897, 0.4739, 0.8236], ["O", 0.7353, 0.546, 0.9646], ["O", 0.7879, 0.8073, 0.6277], ["O", 0.914, 0.3043, 0.7514], ["O", 0.654, 0.1039, 0.8721], ["O", 0.7482, 0.0308, 0.9464], ["O", 0.973, 0.6716, 0.9518], ["Ti", 0.5203, 0.0204, 0.8558], ["Si", 0.0532, 0.2982, 0.7698], ["Ti", 0.5589, 0.4019, 0.7435], ["O", 0.3766, 0.5716, 0.533], ["O", 0.4465, 0.7553, 0.7596], ["O", 0.8003, 0.3373, 0.5976], ["O", 0.0747, 0.7632, 0.8413], ["O", 0.467, 0.1898, 0.8192], ["O", 0.8619, 0.3697, 0.4346], ["Si", 0.3363, 0.5691, 0.6564], ["O", 0.9972, 0.3421, 0.6599], ["Si", 0.8558, 0.7137, 0.5949], ["O", 0.4098, 0.0862, 0.8929], ["Ti", 0.8303, 0.587, 0.921], ["O", 0.5416, 0.7405, 0.9514], ["Si", 0.6064, 0.2116, 0.6787], ["Ti", 0.1217, 0.5997, 0.9169], ["Ti", 0.4665, 0.4804, 0.569], ["O", 0.9751, 0.9216, 0.7713], ["O", 0.7307, 0.7557, 0.4722], ["O", 0.5026, 0.2175, 0.9557], ["O", 0.574, 0.3556, 0.6895], ["Ti", 0.1455, 0.1537, 0.9286], ["O", 0.5034, 0.9816, 0.7963], ["O", 0.7982, 0.0898, 0.7715], ["O", 0.6083, 0.5781, 0.7422], ["Ti", 0.1305, 0.772, 0.6213], ["O", 0.0614, 0.1601, 0.7906], ["O", 0.1137, 0.5241, 0.538], ["O", 0.8685, 0.4686, 0.5324], ["Si", 0.0041, 0.4583, 0.5127], ["O", 0.5336, 0.0392, 0.4676], ["O", 0.8039, 0.6713, 0.7032], ["O", 0.1881, 0.753, 0.9131], ["O", 0.6998, 0.215, 0.4675], ["Ti", 0.1999, 0.0913, 0.5946], ["O", 0.7242, 0.6126, 0.8129]]}, "structure_after_r2scan": {"lattice_angstrom": [[10.88, 0.0, 0.0], [0.0, 10.88, 0.0], [0.0, 0.0, 31.869]], "sites_fractional": [["Si", 0.0063, 0.0065, 0.4315], ["Si", 0.2965, 0.295, 0.4294], ["Si", 0.9669, 0.4751, 0.4218], ["Si", 0.273, 0.7737, 0.4287], ["Si", 0.4777, 0.9794, 0.4258], ["Si", 0.7648, 0.2653, 0.4234], ["Si", 0.4969, 0.4977, 0.4152], ["Si", 0.6958, 0.7005, 0.4266], ["Si", 0.1295, 0.375, 0.3868], ["Si", 0.3762, 0.1319, 0.3865], ["Si", 0.1278, 0.8809, 0.3874], ["Si", 0.3661, 0.6312, 0.3817], ["Si", 0.6269, 0.3688, 0.3792], ["Si", 0.8746, 0.1173, 0.3857], ["Si", 0.6176, 0.866, 0.3852], ["Si", 0.8626, 0.6249, 0.3845], ["Si", 0.0025, 0.2464, 0.3431], ["Si", 0.2504, 0.004, 0.3426], ["Si", 0.9986, 0.7525, 0.344], ["Si", 0.2451, 0.4997, 0.341], ["Si", 0.4985, 0.2452, 0.3399], ["Si", 0.7474, 0.9943, 0.3428], ["Si", 0.4966, 0.7492, 0.3397], ["Si", 0.7497, 0.4995, 0.3392], ["Si", 0.125, 0.125, 0.2987], ["Si", 0.375, 0.375, 0.2987], ["Si", 0.125, 0.625, 0.2987], ["Si", 0.375, 0.875, 0.2987], ["Si", 0.625, 0.125, 0.2987], ["Si", 0.875, 0.375, 0.2987], ["Si", 0.625, 0.625, 0.2987], ["Si", 0.875, 0.875, 0.2987], ["Si", 0.0, 0.0, 0.256], ["Si", 0.25, 0.25, 0.256], ["Si", 0.0, 0.5, 0.256], ["Si", 0.25, 0.75, 0.256], ["Si", 0.5, 0.0, 0.256], ["Si", 0.75, 0.25, 0.256], ["Si", 0.5, 0.5, 0.256], ["Si", 0.75, 0.75, 0.256], ["Si", 0.125, 0.375, 0.2134], ["Si", 0.375, 0.125, 0.2134], ["Si", 0.125, 0.875, 0.2134], ["Si", 0.375, 0.625, 0.2134], ["Si", 0.625, 0.375, 0.2134], ["Si", 0.875, 0.125, 0.2134], ["Si", 0.625, 0.875, 0.2134], ["Si", 0.875, 0.625, 0.2134], ["Si", 0.0, 0.25, 0.1707], ["Si", 0.25, 0.0, 0.1707], ["Si", 0.0, 0.75, 0.1707], ["Si", 0.25, 0.5, 0.1707], ["Si", 0.5, 0.25, 0.1707], ["Si", 0.75, 0.0, 0.1707], ["Si", 0.5, 0.75, 0.1707], ["Si", 0.75, 0.5, 0.1707], ["Si", 0.125, 0.125, 0.128], ["Si", 0.375, 0.375, 0.128], ["Si", 0.125, 0.625, 0.128], ["Si", 0.375, 0.875, 0.128], ["Si", 0.625, 0.125, 0.128], ["Si", 0.875, 0.375, 0.128], ["Si", 0.625, 0.625, 0.128], ["Si", 0.875, 0.875, 0.128], ["Si", 0.0033, 0.9951, 0.0838], ["Si", 0.2492, 0.2494, 0.0867], ["Si", 0.0022, 0.5021, 0.0871], ["Si", 0.2506, 0.7475, 0.0843], ["Si", 0.5058, 0.0006, 0.085], ["Si", 0.7494, 0.2458, 0.0851], ["Si", 0.5011, 0.5022, 0.0846], ["Si", 0.7452, 0.7558, 0.0849], ["Si", 0.1287, 0.3797, 0.045], ["Si", 0.376, 0.1253, 0.0453], ["Si", 0.1232, 0.8635, 0.0391], ["Si", 0.3835, 0.6332, 0.0404], ["Si", 0.6229, 0.3705, 0.0427], ["Si", 0.8772, 0.1225, 0.0422], ["Si", 0.6316, 0.8857, 0.0378], ["Si", 0.8749, 0.6277, 0.0467], ["Si", 0.9818, 0.2753, 0.0059], ["Si", 0.2745, 0.9784, 0.0048], ["Si", 0.9693, 0.7571, 0.9971], ["Si", 0.2703, 0.4871, 0.0034], ["Si", 0.4706, 0.2735, 0.0021], ["Si", 0.7844, 0.9859, 0.9936], ["Si", 0.4853, 0.7829, 0.9968], ["Si", 0.7758, 0.4781, 0.0078], ["O", 0.3758, 0.8784, 0.4414], ["O", 0.2766, 0.2649, 0.9225], ["Ti", 0.4623, 0.1492, 0.7607], ["Ti", 0.1625, 0.337, 0.671], ["O", 0.7681, 0.2181, 0.6776], ["O", 0.1448, 0.9649, 0.6174], ["O", 0.7459, 0.0017, 0.5074], ["O", 0.6355, 0.4703, 0.5535], ["Ti", 0.2326, 0.6538, 0.5264], ["O", 0.0319, 0.2214, 0.9617], ["O", 0.6918, 0.3212, 0.7628], ["O", 0.8895, 0.0457, 0.8705], ["O", 0.2066, 0.5392, 0.9604], ["O", 0.0958, 0.0706, 0.7074], ["O", 0.7947, 0.5922, 0.5966], ["O", 0.4467, 0.5633, 0.6178], ["O", 0.7464, 0.7269, 0.9031], ["O", 0.947, 0.9026, 0.4628], ["O", 0.0831, 0.411, 0.8049], ["O", 0.4161, 0.3345, 0.5734], ["Si", 0.4506, 0.3457, 0.8325], ["O", 0.3769, 0.8824, 0.9861], ["Ti", 0.8808, 0.2589, 0.6377], ["O", 0.9493, 0.1131, 0.6267], ["Si", 0.7851, 0.1068, 0.9009], ["O", 0.7608, 0.8564, 0.7609], ["O", 0.5611, 0.1325, 0.7139], ["O", 0.2249, 0.7146, 0.4726], ["O", 0.3404, 0.8557, 0.8387], ["O", 0.5677, 0.1856, 0.6321], ["O", 0.257, 0.4678, 0.659], ["O", 0.8789, 0.8715, 0.9849], ["Ti", 0.3748, 0.8897, 0.7841], ["Ti", 0.0354, 0.0996, 0.8471], ["O", 0.8247, 0.2499, 0.9108], ["O", 0.3159, 0.3949, 0.8203], ["O", 0.5692, 0.8864, 0.882], ["O", 0.1477, 0.1372, 0.5417], ["O", 0.371, 0.074, 0.5832], ["O", 0.9758, 0.4976, 0.9025], ["O", 0.5483, 0.4462, 0.8135], ["O", 0.2567, 0.2476, 0.4763], ["O", 0.1585, 0.0011, 0.8221], ["O", 0.5904, 0.1613, 0.5374], ["Ti", 0.491, 0.1889, 0.5816], ["Si", 0.5228, 0.6923, 0.7203], ["O", 0.0406, 0.3199, 0.5048], ["O", 0.2091, 0.8544, 0.7599], ["Si", 0.8518, 0.9733, 0.7503], ["O", 0.7639, 0.4773, 0.8798], ["O", 0.2078, 0.608, 0.7905], ["Si", 0.7776, 0.4682, 0.569], ["O", 0.8504, 0.2852, 0.8255], ["O", 0.1626, 0.3252, 0.7291], ["Ti", 0.9044, 0.3509, 0.8762], ["Ti", 0.7566, 0.8204, 0.6794], ["O", 0.8801, 0.3792, 0.993], ["Si", 0.5972, 0.7562, 0.9041], ["O", 0.3209, 0.0548, 0.7562], ["O", 0.5914, 0.7876, 0.689], ["Ti", 0.0188, 0.9942, 0.6645], ["O", 0.2676, 0.7073, 0.6486], ["Si", 0.4189, 0.231, 0.9134], ["O", 0.5401, 0.6444, 0.8761], ["O", 0.9546, 0.669, 0.7692], ["O", 0.4024, 0.4007, 0.4399], ["O", 0.3747, 0.3851, 0.9917], ["Ti", 0.6453, 0.549, 0.8466], ["Ti", 0.8295, 0.8606, 0.5001], ["O", 0.8516, 0.968, 0.6984], ["Ti", 0.1413, 0.0216, 0.7608], ["O", 0.1211, 0.02, 0.8937], ["O", 0.8744, 0.7838, 0.5481], ["Si", 0.1274, 0.2023, 0.4967], ["O", 0.0682, 0.1099, 0.4623], ["O", 0.2135, 0.7679, 0.5656], ["Ti", 0.1014, 0.7366, 0.7846], ["Si", 0.6449, 0.1044, 0.4947], ["O", 0.2117, 0.2149, 0.6354], ["Si", 0.8173, 0.2542, 0.7764], ["O", 0.2198, 0.0555, 0.9659], ["O", 0.1896, 0.5371, 0.8693], ["O", 0.0528, 0.2431, 0.8763], ["O", 0.0472, 0.8362, 0.6695], ["O", 0.4385, 0.316, 0.7502], ["O", 0.4245, 0.5991, 0.699], ["Ti", 0.7939, 0.6894, 0.7606], ["O", 0.4721, 0.3398, 0.8831], ["O", 0.5944, 0.5926, 0.4391], ["Ti", 0.1912, 0.8731, 0.8673], ["O", 0.0117, 0.5339, 0.4662], ["O", 0.0117, 0.6908, 0.607], ["Si", 0.2018, 0.4894, 0.8218], ["O", 0.7406, 0.5484, 0.9636], ["O", 0.8014, 0.8159, 0.6252], ["O", 0.9265, 0.3178, 0.7494], ["O", 0.6629, 0.1134, 0.872], ["O", 0.7585, 0.0399, 0.9459], ["O", 0.9786, 0.6767, 0.9521], ["Ti", 0.5298, 0.0301, 0.8556], ["Si", 0.0665, 0.3117, 0.767], ["Ti", 0.5702, 0.4167, 0.7416], ["O", 0.3816, 0.5765, 0.5312], ["O", 0.4553, 0.7684, 0.7576], ["O", 0.8046, 0.3441, 0.5958], ["O", 0.0792, 0.779, 0.838], ["O", 0.4802, 0.2058, 0.8179], ["O", 0.8661, 0.37, 0.4355], ["Si", 0.3482, 0.5845, 0.6552], ["O", 0.0047, 0.3571, 0.6573], ["Si", 0.8714, 0.7188, 0.5939], ["O", 0.4146, 0.0969, 0.8903], ["Ti", 0.8356, 0.5953, 0.9212], ["O", 0.5439, 0.7455, 0.9514], ["Si", 0.6193, 0.2231, 0.6778], ["Ti", 0.1267, 0.6057, 0.9168], ["Ti", 0.4738, 0.4904, 0.5675], ["O", 0.9857, 0.9387, 0.7689], ["O", 0.7353, 0.7536, 0.4724], ["O", 0.5043, 0.2212, 0.9551], ["O", 0.586, 0.3676, 0.688], ["Ti", 0.1501, 0.1587, 0.929], ["O", 0.5107, 0.9943, 0.7962], ["O", 0.808, 0.1054, 0.7691], ["O", 0.6207, 0.5936, 0.7412], ["Ti", 0.1443, 0.7839, 0.6205], ["O", 0.0764, 0.175, 0.7887], ["O", 0.1175, 0.5343, 0.5376], ["O", 0.8753, 0.4755, 0.5309], ["Si", 0.0114, 0.4645, 0.5113], ["O", 0.5364, 0.0393, 0.4681], ["O", 0.8153, 0.6873, 0.7014], ["O", 0.1876, 0.7625, 0.911], ["O", 0.7059, 0.2131, 0.4669], ["Ti", 0.2115, 0.1023, 0.5932], ["O", 0.7349, 0.6367, 0.812]]}, "definitions": "The barrier for holes is the channel's valence edge less the insulator's, and that for electrons is the insulator's conduction edge less the channel's. By our own rule, the glass's valence edge passes over one filled level for every 20 anions, which in oxides usually puts it 0.2 to 0.7 eV under the highest, and with nitrogen can put it further. Its conduction edge passes over up to as many empty levels that are spread over fewer than ten atoms.", "run_times": ["r²SCAN and HSE06 on the channel's crystal in our DFT code (8 atoms): 26 s on 16 vCPUs (Intel Xeon).", "melt, quench and vibrations of the glass with PET-MAD, 6 runs (105 atoms): 3,016 to 3,149 s each on 4 vCPUs (AMD EPYC).", "r²SCAN relaxation of the glass in our DFT code, 6 runs (105 atoms): 225 to 812 s each on 16 vCPUs (AMD EPYC, Intel Xeon).", "levels of the glass in our DFT code, once with HSE06 and twice with dielectric-dependent PBE0, 6 runs (105 atoms): 251 to 456 s each on 16 vCPUs (AMD EPYC, Intel Xeon).", "melt and quench of the insulator on the channel with PET-MAD, 10 runs (224 atoms): 830 to 1,392 s each on 16 vCPUs (AMD EPYC, Intel Xeon).", "r²SCAN relaxation of the stack in our DFT code, 10 runs (224 atoms): 126 to 405 s each on 16 vCPUs (Intel Xeon)."]}